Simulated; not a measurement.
{"formula": "Nb2Co2In", "space_group": "P4/mbm", "property": "magnetic moments under pressure", "method": {"name": "r²SCAN, from cells of slightly less and more volume with the shape and atoms relaxed, at 0 K", "program": "dft", "known_error": "In our tests of r²SCAN on three strongly magnetic metals, the net moment's fall with pressure was within 12% of the measured one in two of them, but three times too small in YFe₂, and in 29 crystals whose d ln m/d ln V was 1 or more, another meta-GGA found no magnetic order in half, and typically differed by a factor of two in the rest."}, "notes": ["The remaining notes are on the crystal's structure and ground state.", "r²SCAN puts the magnetic metals Cr, Fe and Co too low in energy beside many of their compounds, so one that has been made can seem unstable, most of all where that element is among its competing phases.", "r²SCAN can give a metal moments that are too large, or that the real one lacks, and can choose the wrong order."], "structure": {"cell": {"a": 7.052, "c": 3.108}, "sites": [["Nb", "4g", 0.1661, 0.6661, 0], ["Co", "4h", 0.3716, 0.8716, 0.5], ["In", "2b", 0, 0, 0.5]], "relaxed_in": "r²SCAN", "starting_structure": "a calculated one from the Alexandria database"}, "values": {"log_moment_slope_with_log_volume": 2.46, "hydrostatic_bulk_modulus_GPa": 172}, "ground_state": {"method": "r²SCAN", "program": "dft", "energy_above_hull_meV_per_atom": 29, "magnetic_order": "antiferromagnetic"}, "notes_on_the_results": {"notes": ["With 2% less and more volume (steps of 0.02 in ln V), and the shape and atoms relaxed, in the same magnetic order, the pressure changes by +3.58 and −3.28 GPa, which is a bulk modulus of 172 GPa. Each 1% of volume changes a by 0.34% and c by 0.33%.", "The integral of the spin density's size, which is 0.58 μB per atom, changes by −4.97% when squeezed and by +4.85% when stretched, so d ln m/d ln V is 2.46."]}, "run_times": {"this_property": ["r²SCAN relaxation in a fixed cell, 5 runs (10 atoms, 550 k-points, spin-polarised): from 19 s (1 step) to 38 s (4 steps) on 16 vCPUs (AMD EPYC), summing to 2.3 min."]}}